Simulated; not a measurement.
{"formula": "Cs3Cr2I9", "space_group": "P6_3/mmc", "property": "magnetic ground state among collinear orders", "method": {"name": "r²SCAN+U+rVV10 (U = 1 eV on Cr)", "program": "dft", "known_error": "On oxides and halides with a U in our tests, it told rightly whether a magnet has a net moment or is an antiferromagnet in 158 of 184, missed measured ordered moments by 0.3 μB on average, and gave an order to 10 of 11 that really have none. Its competing phases and elements may have used any of our builds. Put on one zero, their energies agreed within 0.13 meV per atom in nine of ten, but about one magnetic run in fifty ended in another state."}, "notes": ["The moments are spins alone, and a site's is that within a sphere whose radius is about 0.4 of its atom's shortest bond.", "A label such as I1 counts that element's sites, in the structure's order.", "The values with spin–orbit coupling rest on a further run, with no atom moved and the spins started along c. All the others leave it out.", "In our tests on five chlorides and bromides, the gap in r²SCAN with a U was up to 1.5 eV too narrow.", "With spin–orbit coupling a gap in r²SCAN+U+rVV10 is usually too narrow, so it needn't be nearer the real one than the gap without."], "caution": "Some of these results are doubtful; see the notes after them.", "structure": {"cell": {"a": 8.03, "c": 20.145}, "sites": [["Cs", "2b", 0, 0, 0.25], ["Cs", "4f", "1/3", "2/3", 0.0734], ["Cr", "4f", "1/3", "2/3", 0.6615], ["I", "6h", 0.5089, 0.0178, 0.25], ["I", "12k", 0.1713, 0.3426, 0.5882]], "relaxed_in": "r²SCAN+U+rVV10 (U = 1 eV on Cr)", "starting_structure": "a measured one from the Crystallography Open Database"}, "values": {"magnetic_order": "antiferromagnetic", "kind_of_order_is_decided_in_this_method": true, "net_moment_μB_per_formula_unit": 0.0, "site_moments_μB": {"Cr": [3.17, -3.17], "I1": [0.07, -0.07], "I2": [0.06, -0.06]}, "with_spin_orbit": {"sizes_of_spin_moments_μB": {"Cr": 3.19}}, "without_it_on_the_same_k_points": {"sizes_of_spin_moments_μB": {"Cr": 3.17}}, "list_of_orders": [{"order": "the ground state's order (spins opposed in none of the Cr–Cr pairs at 3.56 Å and 2/3 at 7.99 Å)", "energy_meV_per_magnetic_atom": -5.4}, {"order": "spins opposed in none of the Cr–Cr pairs at 3.56 Å and 1/3 at 7.99 Å", "energy_meV_per_magnetic_atom": -4.9}, {"order": "spins opposed in none of the Cr–Cr pairs at 3.56 Å and all at 7.99 Å", "energy_meV_per_magnetic_atom": -2.2}, {"order": "parallel spins", "energy_meV_per_magnetic_atom": 0}, {"order": "spins opposed in all of the Cr–Cr pairs at 3.56 Å and 2/3 at 7.99 Å", "energy_meV_per_magnetic_atom": 0.0}]}, "ground_state": {"method": "r²SCAN+U+rVV10", "program": "dft", "energy_above_hull_meV_per_atom": 0}, "notes_on_the_results": {"notes": ["By their coarse meshes of k-points, the list's energies can be several meV off.", "Spins are parallel out to 3.56 Å, and opposed in 2/3 of the Cr–Cr pairs at 7.99 Å and in 2/3 at 8.03 Å. The spins form alternating (110) layers, 4.0 Å apart.", "This is the lowest state found from nine collinear starts. The list's distances and energies, per Cr, are from rougher runs with fewer k-points, on the structure relaxed from parallel spins. With the two compared states relaxed and with the full k-points, this state lies 5.5 meV per Cr below parallel spins. The list leaves out further states, from +0.5 up.", "The ground state's band edges weren't searched for again with spin–orbit coupling, so its gap with that may be too wide."]}}